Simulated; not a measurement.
{"formula": "Rb2WCl2F4", "space_group": "C2/m", "property": "band gap", "method": {"name": "HSE06, without phonons or spin–orbit coupling", "program": "dft", "known_error": "In our one test on a magnet of a 4d or 5d metal HSE06's gap was about 2 eV wider than the measured one, and in 44 magnetic insulators of 3d metals it missed by 0.7 eV on average."}, "notes": ["Whether the gap is direct is judged in the zone of the magnetic cell, which is twice as large as the crystal's primitive cell and folds its bands.", "Excitations within a partly filled d shell can absorb light far below this gap.", "Spin–orbit coupling, which is left out, may change this gap.", "An atomic sphere holds only a third to three quarters of a 4d or 5d ion's spin.", "The remaining notes are on the crystal's structure and ground state.", "The gap in r²SCAN+U may be too narrow, but a U on Mo or W can also open a gap in a crystal that is really a metal.", "The magnetic orders were compared without spin–orbit coupling, which is strong on W, and can change which is lowest.", "r²SCAN+U can choose the wrong magnetic order, or give one to a crystal that really has none."], "caution": "The crystal's structure or ground state is in some doubt; see the notes after the results.", "structure": {"cell": {"a": 12.167, "b": 6.243, "c": 5.169, "beta": 93.28}, "sites": [["Rb", "4i", 0.3598, 0, 0.3432], ["W", "2a", 0, 0, 0], ["Cl", "4i", 0.1826, 0, 0.823], ["F", "8j", 0.0496, 0.2266, 0.2397]], "relaxed_in": "r²SCAN+U (U = 3 eV on W)", "starting_structure": "a calculated one from the Alexandria database"}, "values": {"band_gap_eV": 2.52, "gap_type": "direct", "least_direct_gap_eV": 2.52, "band_gap_with_spin_orbit_eV": null, "sizes_of_the_largest_moments_within_atomic_spheres_μB": {"W": 0.89}}, "ground_state": {"method": "r²SCAN+U", "program": "dft", "energy_above_hull_meV_per_atom": 0, "band_gap_eV": 2.71, "band_gap_with_spin_orbit_eV": 2.69, "magnetic_order": "antiferromagnetic", "kind_of_order_is_decided_in_this_method": false}, "notes_on_the_results": {"notes": ["HSE06 with spin–orbit coupling isn't set up here for magnets. The change that the coupling makes in r²SCAN+U would leave a gap of 2.51 eV, but what it does to this partly filled shell there needn't hold in HSE06.", "The remaining notes are on the crystal's structure and ground state.", "The magnetic order is undecided, since the lowest states are too close to rank with confidence.", "The gap depends on the order: in r²SCAN+U and on the same k-points, another state, with a net moment of 2.0 μB per formula unit, has a gap that is 0.12 eV narrower."]}, "run_times": {"this_property": ["HSE06 single point with band energies, 2 runs (18 atoms, 24 k-points, bands at 4 k-points, spin-polarised): 24 to 42 s each on 16 vCPUs (AMD EPYC).", "PBEsol+U single point, 2 runs (18 atoms, 8 k-points, spin-polarised): 10 to 11 s each on 4 vCPUs (Intel Xeon).", "PBEsol+U search for the lowest filling of the orbitals (18 atoms, 8 k-points, spin-polarised, light settings): 75 s on 4 vCPUs (Intel Xeon).", "Together these used 24 vCPU-minutes."]}}